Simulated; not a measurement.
{"formula": "Ca2Mg2As2O", "space_group": "I4/mmm", "property": "electric field gradients and quadrupole couplings", "method": {"name": "r²SCAN", "program": "dft", "known_error": "In our tests on 74 crystals, 83 quadrupole couplings of various elements lay typically 10% from the measured ones, and within 25% four times in five, though small ones can be far off."}, "notes": ["The gradients are for atoms at rest. Vzz is the tensor's principal value of largest size. A coupling is the size of eQVzz/h, for the isotope's tabulated quadrupole moment Q (Stone, IAEA, INDC(NDS)-0833, 2021).", "The remaining notes are on the crystal's structure and ground state.", "The gap in r²SCAN is typically 20 to 30% too narrow, by our tests."], "structure": {"cell": {"a": 4.208, "c": 14.993}, "sites": [["Ca", "4e", 0, 0, 0.1655], ["Mg", "4c", 0, 0.5, 0], ["As", "4e", 0, 0, 0.3698], ["O", "2a", 0, 0, 0]], "relaxed_in": "r²SCAN", "starting_structure": "a calculated one, made by putting other elements into a structure from the Materials Project or the Crystallography Open Database and relaxing it with the learned potential PET-OMat"}, "values": {"sites": {"Ca": {"Vzz_1e21_V_per_m2": -0.64, "asymmetry": 0.0, "isotope": "43Ca", "quadrupole_coupling_size_MHz": 0.631, "highest_NQR_line_MHz": 0.135}, "Mg": {"Vzz_1e21_V_per_m2": -1.81, "asymmetry": 0.11, "isotope": "25Mg", "quadrupole_coupling_size_MHz": 8.72, "highest_NQR_line_MHz": 2.61}, "As": {"Vzz_1e21_V_per_m2": 2.23, "asymmetry": 0.0, "Vzz_axis": "along c (towards a neighbouring Ca)", "isotope": "75As", "quadrupole_coupling_size_MHz": 16.8, "highest_NQR_line_MHz": 8.4}, "O": {"Vzz_1e21_V_per_m2": -1.66, "asymmetry": 0.0, "isotope": "17O", "quadrupole_coupling_size_MHz": 1.03, "highest_NQR_line_MHz": 0.309}}}, "ground_state": {"method": "r²SCAN", "program": "dft", "energy_above_hull_meV_per_atom": 12, "magnetic_order": "none"}, "notes_on_the_results": {"notes": ["By Löwdin's projections, As's p orbital along the axis of Vzz holds 1.56 electrons, and the two across it 1.53 each on average. These counts move charge from anions to cations, so they compare only between sites with like neighbours, and to about 0.03 electron. In our tests an imbalance of under 0.2 electron followed the gradient poorly."]}, "run_times": {"this_property": ["r²SCAN single point with electric field gradients (7 atoms, 400 k-points): 9 s on 4 vCPUs (AMD EPYC).", "r²SCAN single point (7 atoms, 400 k-points): 10 s on 4 vCPUs (AMD EPYC).", "Together these used 76 vCPU-seconds."]}}